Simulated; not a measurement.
{"material": "amorphous SiO₂/largely crystalline HfO₂ with an oxide layer of 75% Nb and 25% Mo", "family": "dipole layers between amorphous silica and largely crystalline hafnia", "design": {"dopant": "Mo", "codopant": "Nb", "share": 75}, "added_cations_1e14_per_cm2": {"Mo": 1.81, "Nb": 5.44}, "method": "Learned potentials made this structure. NEP89 quenched the two films, and PET-MAD relaxed them, and then, with every mass set to 25 u, melted the middle of the stack at 5000 K, held it at 3200 K for 4.5 ps, cooled it to 1400 K in 9 ps and then to 100 K, and relaxed it. r²SCAN at 500 eV (PAW, Γ point, dipole correction) then relaxed it for up to 12 steps, towards 0.12 eV/Å. Atoms tagged 0 stayed where the potentials put them, and those tagged 2 moved as one body. The undoped stacks' and crystalline oxides' values were calculated beforehand in the DFT code, with the same PAW files. A threshold shift is the vacuum step of a blank, which is the same stack with a layer of HfO₂, less this stack's.", "check_against_measurements": "This method missed its check: for six elements, differences between mean shifts were 0.32 V off, where 0.25 was allowed and predicting no change gives 0.44. That supports a large change's direction, and not its size. The other quantities are unchecked. No measured shift was compared for Mo. No measured shift was compared for Nb.", "limits": "There is no silicon channel, gate metal or fixed charge, and the layer was put at the interface by hand. The potentials have no explicit long-range electrostatics. PET-MAD's energies favour large dipoles more than r²SCAN's do, so it probably exaggerates differences between layers. The slab's free faces can set its gap. The melt's height is fixed by an assumed volume for each oxide, which the added thickness mostly repeats.", "note": "This is one small glass. Its step scatters from glass to glass by 0.6 to 1.2 V, depending on the layer, so only the mean of many is a prediction. A state's shares are as the DFT code divides it among the atoms, and another division would give other shares.", "zero_of_the_shifts": "The blank only adds HfO₂ to HfO₂, which should shift nothing, yet its vacuum step lies 0.26 ± 0.05 V from that of the stack with no layer, for an unknown cause. So the zero of these shifts is unsure by about that much, and those from the blank were mostly more negative than the measured ones. This layer's mean shift is negative from the blank and positive from the stack with no layer, so the calculation doesn't show which way it moves a threshold.", "threshold_shift_of_all_cells_V": {"mean": -0.178, "standard_error": 0.065, "cells": 124, "mean_from_the_stack_with_no_layer": 0.084}, "r2SCAN": {"vacuum_step_hafnia_less_silica_eV": -2.049, "slab_gap_eV": 0.832, "highest_filled_state_shares": {"O": 0.36, "Si": 0.0, "Hf": 0.02, "Mo": 0.37, "Nb": 0.25}, "lowest_empty_state_shares": {"O": 0.31, "Si": 0.0, "Hf": 0.01, "Mo": 0.11, "Nb": 0.56}, "threshold_shift_V": 0.548, "largest_force_left_eV_per_angstrom": 1.205, "dopants": {"Mo": {"effective_coordination_number": 3.46, "oxygen_bond_angstrom": 1.787, "share_of_its_oxygens_on_Si": 0.0, "share_of_its_oxygens_on_Hf": 0.38}, "Nb": {"effective_coordination_number": 5.07, "oxygen_bond_angstrom": 1.956, "share_of_its_oxygens_on_Si": 0.17, "share_of_its_oxygens_on_Hf": 0.46}}, "Si_O_Si_bridges": 45, "oxygens_on_one_Si": 6, "O_O_bonds": 1}, "structure_from_the_learned_potentials": {"cell_angstrom": [10.5, 10.5, 30.0], "elements": "O Si O O O O Si O O O Si O O O Si O O Si O Si O Si O O O Si O Si Si O Si Si O O O O Si O O O O O Si O O O O O Si Si Si Si O O O O O O O O Si O O Si Si Si O O Si O Si O O Hf O Hf Hf Hf Hf O Hf O Hf Hf O O Hf O Hf O Hf O Hf O O Hf O O O Hf O Hf O O O O O O O O O O Hf O O O O O O O O O O O Hf Hf Hf O Hf O O Hf O O O O Hf O Hf O Hf O O O Mo O O Mo O O O O Nb O O O Nb O O Nb O O O O O O O O Nb O O Nb Nb", "tags": "01010000100110100100010101110100001000111101111011010101101111101001001111221122122112121211222211111221222112212122211112221221111212111222212111111111111111111111111111111", "positions_angstrom": [[2.121, 7.28, 5.234], [6.647, 9.438, 9.727], [10.264, 1.556, 7.969], [7.098, 9.035, 16.012], [2.691, 8.242, 7.724], [8.355, 8.876, 6.789], [4.831, 10.38, 6.118], [0.05, 10.174, 6.008], [5.125, 1.51, 11.703], [6.27, 8.581, 8.357], [0.687, 0.964, 6.746], [1.867, 6.591, 12.155], [1.522, 2.65, 9.881], [10.127, 7.461, 5.605], [0.586, 7.127, 11.266], [0.096, 8.623, 8.021], [5.405, 4.219, 6.384], [5.594, 4.97, 10.096], [1.073, 3.748, 7.574], [0.381, 2.865, 8.728], [3.674, 9.359, 5.54], [9.322, 2.136, 11.015], [3.021, 3.514, 5.711], [8.088, 9.067, 10.473], [0.8, 4.905, 5.25], [4.996, 6.376, 14.06], [4.74, 7.169, 15.516], [3.679, 0.764, 11.492], [0.868, 6.426, 5.818], [5.863, 3.35, 10.043], [1.425, 3.586, 5.999], [3.498, 0.993, 8.34], [4.831, 1.484, 5.644], [4.603, 10.494, 7.71], [6.574, 0.609, 9.7], [6.742, 6.724, 6.627], [9.913, 8.779, 6.559], [4.023, 2.496, 7.943], [3.425, 0.634, 9.902], [2.213, 4.09, 11.968], [9.696, 0.554, 10.854], [8.838, 5.296, 8.69], [6.857, 8.356, 6.871], [4.292, 5.397, 11.02], [1.352, 7.244, 9.863], [8.586, 6.865, 8.821], [7.017, 5.609, 10.734], [1.055, 6.288, 7.437], [3.057, 5.429, 12.127], [8.501, 5.932, 10.152], [1.317, 7.613, 8.327], [9.225, 9.645, 11.509], [0.813, 2.128, 5.596], [9.737, 6.131, 11.206], [2.126, 0.716, 7.488], [3.759, 9.849, 12.286], [2.414, 1.542, 12.116], [6.137, 9.443, 5.875], [7.754, 2.22, 11.456], [10.448, 8.571, 11.676], [5.138, 9.0, 12.352], [10.466, 2.68, 12.058], [3.819, 5.399, 13.589], [5.452, 5.758, 6.997], [6.331, 1.924, 10.68], [3.242, 7.932, 6.206], [4.287, 6.706, 6.391], [5.582, 8.897, 10.814], [4.372, 2.923, 6.4], [5.309, 5.519, 8.604], [1.508, 2.741, 11.516], [8.707, 9.955, 13.064], [6.422, 5.646, 14.372], [7.952, 5.576, 19.13], [2.473, 3.377, 22.745], [4.223, 4.791, 23.231], [4.095, 5.826, 19.324], [9.475, 3.084, 20.672], [4.223, 10.039, 23.244], [5.977, 5.903, 22.95], [5.932, 8.493, 20.638], [9.472, 3.374, 22.749], [0.723, 4.789, 23.231], [2.471, 8.409, 20.664], [2.402, 7.016, 19.141], [2.473, 0.651, 22.948], [9.433, 8.339, 20.612], [4.222, 8.665, 24.716], [0.723, 0.454, 19.294], [7.719, 3.416, 24.703], [4.209, 0.584, 19.432], [2.372, 4.459, 19.288], [9.474, 2.123, 24.332], [2.472, 8.625, 22.761], [4.219, 3.419, 24.701], [0.724, 10.037, 23.244], [8.248, 4.018, 17.358], [9.139, 5.936, 15.366], [7.769, 9.722, 21.075], [0.713, 5.851, 19.565], [7.635, 2.013, 20.545], [7.725, 4.789, 23.234], [0.722, 6.223, 24.761], [5.338, 2.267, 18.735], [4.224, 0.98, 24.761], [5.97, 3.379, 22.747], [5.97, 8.627, 22.761], [0.711, 1.907, 20.757], [7.745, 4.483, 21.0], [0.724, 0.979, 24.762], [0.726, 3.418, 24.701], [0.951, 5.33, 17.423], [2.473, 7.37, 24.34], [4.312, 7.232, 20.807], [7.728, 6.223, 24.764], [9.473, 0.646, 22.953], [5.975, 0.652, 22.95], [0.685, 7.262, 20.997], [5.92, 3.648, 16.188], [4.176, 4.523, 21.02], [0.693, 9.746, 21.015], [9.474, 5.901, 22.946], [9.471, 8.623, 22.759], [4.223, 6.224, 24.76], [5.896, 3.329, 20.56], [7.722, 10.037, 23.246], [5.973, 2.127, 24.331], [0.754, 4.467, 21.162], [2.432, 3.05, 20.743], [9.653, 4.461, 19.299], [9.588, 1.767, 18.723], [2.474, 2.128, 24.33], [4.23, 9.768, 21.085], [2.472, 5.904, 22.945], [9.491, 9.755, 19.117], [2.658, 10.397, 14.88], [7.867, 0.472, 19.316], [7.723, 0.978, 24.766], [9.475, 7.37, 24.34], [0.723, 8.665, 24.716], [5.975, 7.372, 24.342], [3.66, 4.888, 17.283], [7.718, 8.663, 24.717], [5.212, 7.636, 18.449], [0.444, 6.113, 15.768], [8.973, 0.784, 15.582], [6.184, 9.682, 13.392], [2.635, 0.648, 16.364], [9.545, 3.1, 9.702], [4.291, 0.334, 17.21], [1.355, 5.195, 14.682], [4.172, 1.967, 20.904], [7.548, 10.296, 14.574], [0.48, 2.889, 16.608], [7.503, 7.238, 20.339], [1.114, 0.214, 17.157], [2.267, 3.748, 17.412], [6.293, 1.12, 15.141], [5.964, 4.908, 19.214], [6.008, 7.673, 16.78], [0.896, 7.743, 15.714], [9.567, 6.946, 19.019], [8.498, 3.259, 15.01], [2.523, 9.912, 19.237], [6.021, 10.068, 19.225], [3.124, 2.442, 16.143], [2.421, 2.025, 18.726], [7.395, 1.42, 17.496], [9.227, 2.334, 16.683], [7.181, 6.306, 17.147], [4.997, 7.506, 12.927], [5.726, 1.969, 16.782], [7.626, 4.742, 15.622]]}, "structure_after_r2SCAN": {"cell_angstrom": [10.5, 10.5, 30.0], "elements": "O Si O O O O Si O O O Si O O O Si O O Si O Si O Si O O O Si O Si Si O Si Si O O O O Si O O O O O Si O O O O O Si Si Si Si O O O O O O O O Si O O Si Si Si O O Si O Si O O Hf O Hf Hf Hf Hf O Hf O Hf Hf O O Hf O Hf O Hf O Hf O O Hf O O O Hf O Hf O O O O O O O O O O Hf O O O O O O O O O O O Hf Hf Hf O Hf O O Hf O O O O Hf O Hf O Hf O O O Mo O O Mo O O O O Nb O O O Nb O O Nb O O O O O O O O Nb O O Nb Nb", "tags": "01010000100110100100010101110100001000111101111011010101101111101001001111221122122112121211222211111221222112212122211112221221111212111222212111111111111111111111111111111", "positions_angstrom": [[2.121, 7.28, 5.234], [6.632, 9.453, 9.703], [10.264, 1.556, 7.969], [7.01, 9.09, 15.952], [2.691, 8.242, 7.724], [8.355, 8.876, 6.789], [4.831, 10.38, 6.118], [0.05, 10.174, 6.008], [5.194, 1.463, 11.698], [6.27, 8.581, 8.357], [0.687, 0.964, 6.746], [1.806, 6.625, 12.162], [1.518, 2.579, 9.847], [10.127, 7.461, 5.605], [0.546, 7.142, 11.249], [0.096, 8.623, 8.021], [5.405, 4.219, 6.384], [5.567, 4.941, 10.086], [1.073, 3.748, 7.574], [0.381, 2.865, 8.728], [3.674, 9.359, 5.54], [9.328, 2.107, 10.98], [3.021, 3.514, 5.711], [8.063, 9.02, 10.397], [0.8, 4.905, 5.25], [4.854, 6.361, 13.876], [4.623, 7.222, 15.273], [3.714, 0.799, 11.486], [0.868, 6.426, 5.818], [5.857, 3.33, 10.022], [1.425, 3.586, 5.999], [3.498, 0.993, 8.34], [4.831, 1.484, 5.644], [4.603, 10.494, 7.71], [6.606, 0.62, 9.657], [6.742, 6.724, 6.627], [9.913, 8.779, 6.559], [4.023, 2.496, 7.943], [3.449, 0.646, 9.898], [2.01, 4.206, 11.786], [9.661, 0.532, 10.732], [8.799, 5.282, 8.666], [6.857, 8.356, 6.871], [4.23, 5.321, 10.963], [1.342, 7.237, 9.858], [8.574, 6.855, 8.804], [6.986, 5.591, 10.713], [1.055, 6.288, 7.437], [2.973, 5.438, 12.051], [8.468, 5.926, 10.134], [1.317, 7.613, 8.327], [9.175, 9.645, 11.428], [0.813, 2.128, 5.596], [9.708, 6.134, 11.176], [2.126, 0.716, 7.488], [3.701, 9.881, 12.267], [2.536, 1.699, 12.085], [6.137, 9.443, 5.875], [7.77, 2.227, 11.428], [10.402, 8.586, 11.623], [5.01, 8.93, 12.269], [10.474, 2.578, 12.043], [3.698, 5.311, 13.512], [5.452, 5.758, 6.997], [6.358, 1.916, 10.654], [3.242, 7.932, 6.206], [4.287, 6.706, 6.391], [5.521, 8.952, 10.751], [4.372, 2.923, 6.4], [5.309, 5.519, 8.604], [1.494, 2.747, 11.473], [8.568, 9.984, 12.909], [6.313, 5.69, 14.074], [7.682, 5.512, 18.799], [2.18, 3.256, 22.381], [3.93, 4.67, 22.867], [3.788, 5.699, 18.877], [9.204, 2.985, 20.305], [3.93, 9.917, 22.88], [5.684, 5.782, 22.586], [5.608, 8.371, 20.261], [9.179, 3.252, 22.385], [0.43, 4.667, 22.867], [2.208, 8.306, 20.304], [2.124, 6.934, 18.808], [2.18, 0.53, 22.584], [9.14, 8.266, 20.249], [3.929, 8.543, 24.352], [0.425, 0.353, 18.937], [7.426, 3.295, 24.339], [3.942, 0.502, 19.011], [2.029, 4.335, 18.864], [9.181, 2.001, 23.968], [2.179, 8.504, 22.397], [3.926, 3.298, 24.337], [0.431, 9.916, 22.88], [7.982, 4.044, 17.067], [9.082, 5.779, 14.962], [7.463, 9.636, 20.741], [0.441, 5.771, 19.213], [7.339, 1.927, 20.235], [7.432, 4.668, 22.87], [0.43, 6.102, 24.397], [5.134, 2.204, 18.404], [3.931, 0.859, 24.397], [5.677, 3.258, 22.383], [5.678, 8.505, 22.397], [0.46, 1.828, 20.395], [7.476, 4.393, 20.666], [0.431, 0.858, 24.398], [0.433, 3.296, 24.337], [0.667, 5.406, 17.116], [2.18, 7.249, 23.976], [4.002, 7.146, 20.485], [7.436, 6.102, 24.4], [9.18, 0.525, 22.589], [5.682, 0.53, 22.586], [0.402, 7.178, 20.654], [5.791, 3.646, 15.83], [3.861, 4.417, 20.635], [0.384, 9.647, 20.686], [9.181, 5.78, 22.582], [9.178, 8.501, 22.395], [3.93, 6.103, 24.396], [5.613, 3.235, 20.177], [7.429, 9.915, 22.882], [5.68, 2.006, 23.967], [0.483, 4.374, 20.814], [2.178, 2.961, 20.338], [9.372, 4.39, 18.973], [9.268, 1.716, 18.487], [2.181, 2.006, 23.966], [3.966, 9.688, 20.73], [2.179, 5.782, 22.581], [9.17, 9.688, 18.772], [2.157, 11.134, 14.485], [7.538, 0.411, 18.962], [7.43, 0.856, 24.402], [9.182, 7.248, 23.976], [0.43, 8.543, 24.352], [5.682, 7.251, 23.978], [3.453, 4.953, 17.004], [7.426, 8.542, 24.353], [4.983, 7.532, 18.209], [0.395, 5.819, 15.368], [8.846, 0.727, 15.354], [6.081, 9.396, 13.368], [2.267, 0.891, 16.121], [9.561, 3.127, 9.704], [4.037, 0.312, 16.855], [1.427, 4.494, 14.774], [3.908, 1.87, 20.535], [7.417, 10.276, 14.447], [0.108, 2.937, 16.476], [7.234, 7.162, 20.03], [0.743, 0.247, 16.925], [2.062, 3.608, 16.928], [6.148, 1.123, 14.792], [5.71, 4.847, 18.891], [5.831, 7.742, 16.575], [1.053, 7.331, 14.969], [9.284, 6.879, 18.698], [8.286, 3.189, 14.731], [2.238, 9.827, 18.927], [5.74, 9.942, 18.834], [3.444, 2.539, 16.052], [2.237, 1.93, 18.368], [7.122, 1.369, 17.187], [8.925, 2.285, 16.466], [6.991, 6.349, 16.813], [4.703, 7.404, 12.658], [5.376, 1.963, 16.38], [7.456, 4.701, 15.315]]}, "run_times": ["melt and quench of 2 cells with the learned potential PET-MAD, 64 runs (173 atoms): 2,499 to 8,274 s each on 4 vCPUs (AMD EPYC, Intel Xeon).", "r²SCAN relaxation, 127 runs (173 atoms): 129 to 1,338 s each on 16 vCPUs (AMD EPYC, Intel Xeon).", "HSE06 single point, 4 runs (173 atoms): 445 to 1,099 s each on 16 vCPUs (AMD EPYC, Intel Xeon)."]}